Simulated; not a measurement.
{"formula": "Mg4Ag3In", "space_group": "P4/mmm", "property": "orbital make-up of the electronic states", "method": {"name": "r²SCAN, with Löwdin's projections of the states", "program": "our DFT code", "known_error": "In our tests on 61 crystals, our DFT code and VASP agreed within 0.05 eV on a centre and 1 point on a share nine times in ten, but another choice of orbitals often changes a share by 10 to 60% of itself, and typically moves a centre by 0.1 eV, or by 0.3 for an early metal's d and 0.7 for a metal's p."}, "notes": ["Our DFT code projects the states on free atoms' orbitals, made orthogonal by Löwdin's method, and our own script averages over energy, so counts and shares are approximate.", "A shell's centre is the mean energy of the middle 80% of its filled states, over all its element's atoms, and its marks are the means around their 10% and 90% points. Its count includes its share of the bonds, so a formally empty shell has one too.", "Energies are from the Fermi level, and states are counted down to −12 eV, or −17 for In 5s and In 5p. A shell may have gaps between its marks, so its centre is a mean and needn't be a level. Weight in a distant band can pull a mark far out, and the centre too.", "Densities of states are of both spins, and are converged to about 5%, except beside narrow peaks and in dips. Those at the Fermi level are averaged over about 0.1 eV, so beside a steep edge they take in its tail.", "These states are calculated without spin–orbit coupling, which would split In 5p."], "caution": "Some of these results are doubtful; see the notes after them.", "structure": {"cell": {"a": 4.703, "c": 6.884}, "sites": [["Mg", "4i", 0, 0.5, 0.2361], ["Ag", "1a", 0, 0, 0], ["Ag", "1b", 0, 0, 0.5], ["Ag", "1c", 0.5, 0.5, 0], ["In", "1d", 0.5, 0.5, 0.5]], "relaxed_in": "r²SCAN", "starting_structure": "a calculated one from the Alexandria database"}, "values": {"filled_shells": {"Ag 4d": {"electrons_per_atom": 9.9, "centre_eV": -5.44, "lower_mark_eV": -6.1, "upper_mark_eV": -4.8}, "In 5s": {"electrons_per_atom": 1.7, "centre_eV": -5.89, "lower_mark_eV": -8.1, "upper_mark_eV": -1.9}, "In 5p": {"electrons_per_atom": 3.6, "centre_eV": -2.76, "lower_mark_eV": -5.9, "upper_mark_eV": -0.6}}, "states_at_the_fermi_level_per_eV_per_atom": 0.27, "mean_states_per_eV_per_atom_in_ranges_from_the_fermi_level": {"−1.5 to 0 eV": 0.29, "−0.3 to 0 eV": 0.27, "0 to 0.3 eV": 0.26, "0 to 1.5 eV": 0.28}, "shares_at_the_fermi_level_percent": {"In 5p": 25, "Ag 4d": 4, "In 5s": 3, "the rest": 68}, "states_at_the_fermi_level_per_eV_per_atom_of_its_element": {"Ag 4d": 0.028, "In 5s": 0.071, "In 5p": 0.53}}, "ground_state": {"method": "r²SCAN", "program": "our DFT code", "energy_above_hull_meV_per_atom": 10, "magnetic_order": "none"}, "notes_on_the_results": {"notes": ["Within 1.5 eV of the Fermi level the density of states, per eV and atom and averaged over about 0.1 eV, is highest (0.34) at −1.45 eV. Within 1.5 eV of the Fermi level it is lowest (0.25) at +0.65 eV.", "The rest of the states lies in shells that aren't named, such as most elements' outer s, or in no orbital, as between the atoms. At the Fermi level it is so large that the named shells are a poor description. Most metals' empty p shells aren't projected on, so their neighbours' counts and shares take in part of that weight."]}, "run_times": {"this_property": ["Our DFT code, r²SCAN single point with density of states (8 atoms, 320 k-points, 1,960-point k-mesh for the density of states): 12 s on 16 vCPUs (AMD EPYC)."]}}